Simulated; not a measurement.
{"material": "amorphous Si₆₁Al₃₉ oxide", "nominal_atomic_percent": {"Al": 13.9, "O": 64.35, "Si": 21.75}, "how_its_cells_were_made": "The learned potential PET-MAD-S 1.6 cooled 6 melts of about 101 atoms (starting temperature 3800 to 4500 K) at 83 to 99 K/ps, with its pressure corrected to DFT's, to 45% of their starting temperature, and then to 300 K in a few ps. VASP, in r²SCAN+rVV10 without spin, then relaxed each glass's atoms and volume at 0 K. Springs kept the hot anions from pairing. So fast a quench leaves more disorder than a real glass has, and the composition may really crystallise or unmix.", "cells": 6, "density": {"method": "The volume that VASP's r²SCAN+rVV10 gave after the learned potential's quench.", "known_error": "It was 4% from the measured density (root mean square) in 45 oxide glasses and dense films.", "g_per_cm3": 2.39}, "thermal_conductivity": {"method": "Calculated by the harmonic theory of Allen and Feldman, in r²SCAN+rVV10 without spin, by our plane-wave PAW DFT code. That relaxed each cell's atoms again at its volume, to 0.003 eV/Å, and found its force constants by perturbation theory, at 500 eV and Γ. They were interpolated to 4×4×4 wavevectors, with the long-ranged forces of the Born charges. A mode's diffusivity sums its couplings to the others by the heat flux, and we gave that sum's delta function a Gaussian's standard deviation of 1.5 meV, which is four spacings of the lower half of the modes. The modes have Bose–Einstein statistics, and the structure is frozen at every temperature. Anharmonicity, the long free paths of sound waves, any electrons' heat and a film's interfaces are left out.", "known_error": "It usually reads low, and it failed its check on films. For about 55 bulk oxide glasses at room temperature, it gave a median 0.8 of the measured value, and 0.65 to 1.1 for eight in ten. About a quarter of those were measured as diffusivities, which we multiplied by our own heat capacities. For 19 oxide and nitride films the median was 0.8 too, but that range was 0.5 to 1.6, and it predicted the changes between one laboratory's films no better than assuming none. In–Zn and In–Ga–Zn oxides read 0.45 to 0.75, and no oxide of Hf or Zr could be checked. Other temperatures are nearly unchecked, and the cold values can be much lower still, as Si₃N₄'s was at 100 K.", "numerical_tests": "In tests on three to fourteen oxide cells each, other k-points, a higher cutoff or HSE06 moved the value at 300 K by under 2%. Twice the atoms moved Al₂O₃'s by 2%, and SiO₂'s by −1 ± 8%. VASP's force constants, with our own sum, agreed within 3% in two cells.", "at_300_k_w_per_m_k": 0.918, "its_standard_error_over_the_cells": 0.02, "by_cell_at_300_k_w_per_m_k": {"1": 0.954, "2": 0.858, "3": 0.97, "4": 0.924, "5": 0.892, "6": 0.911}, "thermal_diffusivity_at_300_k_mm2_per_s": 0.508, "by_temperature_w_per_m_k": {"100 K": 0.435, "150 K": 0.618, "200 K": 0.75, "250 K": 0.846, "300 K": 0.918, "400 K": 1.02, "500 K": 1.08, "600 K": 1.12}}, "minimum_thermal_conductivity": {"method": "Cahill and Pohl's formula, for comparison, with the speeds of sound from Voigt's averages of VASP's r²SCAN+rVV10 elastic constants. For those a learned potential proposed how the ions follow a strain.", "known_error": "For about 75 oxides and nitrides, the value at 300 K was a median 1.0 times the measured one, and 0.7 to 1.6 for eight in ten. Such cells' Young's moduli average about a fifth under the measured ones, so the speeds are probably a tenth low.", "longitudinal_and_transverse_speeds_km_per_s": [6.26, 3.61], "at_300_k_w_per_m_k": 1.1, "at_high_temperature_w_per_m_k": 1.3}, "thermodynamics": {"method": "Our harmonic sums over the same r²SCAN+rVV10 modes of our DFT code, at constant volume.", "known_error": "They weren't checked against measurements. They leave out anharmonicity, expansion, the glass transition and the configurational entropy.", "heat_capacity_j_per_g_k": {"100 K": 0.261, "150 K": 0.418, "200 K": 0.552, "250 K": 0.663, "300 K": 0.756, "400 K": 0.894, "500 K": 0.986, "600 K": 1.05}, "vibrational_entropy_at_300_k_j_per_k_and_mole_of_atoms": 14.1, "zero_point_energy_mev_per_atom": 99.6}, "vibrations": {"method": "Our sums over the same harmonic r²SCAN+rVV10 modes and Allen–Feldman diffusivities of our DFT code, with the cells pooled. A participation ratio is 1 where all atoms share a mode's energy equally.", "known_error": "They weren't checked against measurements. In four cells of various glasses, VASP's wavenumbers agreed within about 5 cm⁻¹ (root mean square). So small a cell describes the lowest band poorly, and overstates a localised mode's participation ratio.", "columns": ["per cent of the modes", "their mean diffusivity in mm²/s", "per cent of the conductivity at 300 K", "their mean participation ratio at Γ", "per cent of the infrared intensity at Γ, by the Born charges of every cell"], "by_wavenumber_per_cm": {"0 to 100": [5.1, 0.944, 15.3, 0.47, 0.2], "100 to 200": [12.1, 0.725, 27.1, 0.5, 0.7], "200 to 300": [12.9, 0.576, 21.2, 0.47, 2.3], "300 to 400": [13.1, 0.457, 15.5, 0.48, 5.9], "400 to 500": [11.2, 0.335, 8.4, 0.45, 8.2], "500 to 600": [7.2, 0.305, 4.1, 0.34, 6.0], "600 to 700": [7.0, 0.32, 3.4, 0.34, 7.8], "700 to 800": [7.9, 0.27, 2.6, 0.31, 10.6], "800 to 900": [5.5, 0.181, 1.0, 0.21, 9.3], "900 to 1000": [2.9, 0.062, 0.1, 0.07, 6.4], "1000 to 1100": [7.4, 0.162, 0.6, 0.15, 25.0], "1100 to 1200": [6.2, 0.268, 0.7, 0.18, 14.2], "1200 to 1300": [1.5, 0.203, 0.1, 0.07, 3.3]}}, "dielectric_response": {"method": "Perturbation theory in r²SCAN+rVV10 by our DFT code, on a shifted 2×2×2 mesh, with the ions' part from the harmonic modes at Γ. One soft mode can dominate that part in a cell, so these are medians over every cell.", "known_error": "These weren't themselves checked against measurements. In 356 oxide cells both constants were a median 2% above those of a method in VASP, whose static constant erred by about 25% against measured oxides. That one was 1.6 to 1.8 times too high for five of nine films with much La or Zr, and only 0.4 to 0.6 of the four highest measured constants, those of Nb₂O₅, SrTa₂O₆, LaLuO₃ and a bismuth borate.", "electronic_dielectric_constant": 2.26, "static_dielectric_constant": 4.85, "mean_born_charges_e": {"Al": 2.67, "O": -1.64, "Si": 3.15}}, "run_times": ["r²SCAN+rVV10 relaxation, perturbation theory with a field and Allen–Feldman sums in our DFT code, 6 runs (101 atoms): 373 to 439 s each on 16 vCPUs (AMD EPYC)."]}